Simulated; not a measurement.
{"formula": "CaPdCd", "space_group": "Pnma", "property": "plasma frequency and Fermi velocity", "method": {"name": "r²SCAN", "program": "The DFT code and BoltzTraP2 26.3.1", "known_error": "In our tests on 28 metals, its plasma frequencies missed the measured ones by 13% in the median and were mostly too high, most of all in the magnets Fe and FeSn, at 1.7 and 2.6 times the measured."}, "notes": ["BoltzTraP2 interpolated the bands from 900 irreducible k-points. The sums over the Fermi surface are at 300 K, without spin–orbit coupling. The plasma frequency is Drude's, unscreened. All electrons are taken to have one mean free path λ, which isn't calculated. Correlations that make electrons heavier are left out."], "structure": {"cell": {"a": 7.307, "b": 4.294, "c": 8.534}, "sites": [["Ca", "4c", 0.0336, 0.25, 0.1792], ["Pd", "4c", 0.2624, 0.25, 0.8716], ["Cd", "4c", 0.1426, 0.25, 0.5631]], "relaxed_in": "r²SCAN", "starting_structure": "a calculated one from the Materials Project"}, "values": {"plasma_frequency_eV": 4.66, "rms_fermi_velocity_1e5_m_per_s": 6.73, "resistivity_times_mean_free_path_1e-16_ohm_m2": 16.2, "lowest_plasma_frequency_eV": 4.56, "highest_plasma_frequency_eV": 4.81, "resistivity_times_mean_free_path_along_best_axis_1e-16_ohm_m2": 15.4, "resistivity_times_mean_free_path_along_worst_axis_1e-16_ohm_m2": 17.1}, "ground_state": {"method": "r²SCAN", "program": "dft", "energy_above_hull_meV_per_atom": 0, "magnetic_order": "none"}, "notes_on_the_results": {"notes": ["The plasma frequency is 4.81 eV along b, 4.61 along c and 4.56 along a, with a root mean square of 4.66. On their own k-mesh, these sums have 0.41 states per eV and atom at the Fermi level.", "The resistivity times λ is 15.4 × 10⁻¹⁶ Ω m² along b, 16.2 along c and 17.1 along a, with a harmonic mean of 16.2."]}, "run_times": {"this_property": ["r²SCAN single point with band energies, 7 runs (12 atoms, 168 k-points): from 11 s (bands at 60 k-points) to 61 s (bands at 900 k-points) on 16 vCPUs (AMD EPYC), summing to 3.9 min.", "BoltzTraP2, band interpolation and Boltzmann transport, 4 runs (12 atoms, 6 bands): from 5 s (60 irreducible k-points) to 10 s (900 irreducible k-points) on 4 vCPUs (Intel Xeon), summing to 29 s.", "Together these used 64 vCPU-minutes."]}}